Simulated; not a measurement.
{"formula": "TlV2S4", "space_group": "Imm2", "property": "orbital make-up of the electronic states", "method": {"name": "r²SCAN, with Löwdin's projections of the states", "program": "our DFT code", "known_error": "In our tests on 61 crystals, our DFT code and VASP agreed within 0.05 eV on a centre and 1 point on a share nine times in ten, but another choice of orbitals often changes a share by 10 to 60% of itself, and typically moves a centre by 0.1 eV, or by 0.3 for an early metal's d and 0.7 for a metal's p."}, "notes": ["Our DFT code projects the states on free atoms' orbitals, made orthogonal by Löwdin's method, and our own script averages over energy, so counts and shares are approximate.", "A shell's centre is the mean energy of the middle 80% of its filled states, over all its element's atoms, and its marks are the means around their 10% and 90% points. Its count includes its share of the bonds, so a formally empty shell has one too.", "Energies are from the valence-band top, and states are counted down to −17 eV. A shell may have gaps between its marks, so its centre is a mean and needn't be a level. Weight in a distant band can pull a mark far out, and the centre too.", "The shares of the highest filled and the lowest empty state are means over any states that are degenerate with them. Those within 0.3 eV can differ, since a flatter band nearby can outweigh that state.", "The rest of the states lies in shells that aren't named, such as most elements' outer s, or in no orbital, as between the atoms. Most metals' empty p shells aren't projected on, so their neighbours' counts and shares take in part of that weight.", "These states are calculated without spin–orbit coupling, which would split Tl 6p, and could mix or swap the make-up of the band edges.", "The remaining notes are on the crystal's structure and ground state.", "The ground state's two gaps alone don't show whether spin–orbit coupling has inverted the bands.", "r²SCAN can choose the wrong magnetic order, or give one to a crystal that really has none."], "caution": "The crystal's structure or ground state is in some doubt; see the notes after the results.", "structure": {"cell": {"a": 3.266, "b": 16.091, "c": 5.594}, "sites": [["Tl", "2a", 0, 0, 0], ["V", "4d", 0, 0.25, 0.0113], ["S", "4d", 0, 0.1595, 0.677], ["S", "4d", 0, 0.3401, 0.679]], "relaxed_in": "r²SCAN", "starting_structure": "a calculated one, made by putting other elements into a structure from the Materials Project or the Crystallography Open Database and relaxing it with the learned potential PET-OMat"}, "values": {"filled_shells": {"Tl 6s": {"electrons_per_atom": 1.8, "centre_eV": -5.42, "lower_mark_eV": -7.4, "upper_mark_eV": -2.2}, "Tl 6p": {"electrons_per_atom": 1.0, "centre_eV": null, "lower_mark_eV": null, "upper_mark_eV": -1.7}, "V 3d": {"electrons_per_atom": 3.8, "centre_eV": -2.48, "lower_mark_eV": -6.6, "upper_mark_eV": -0.4}, "S 3p": {"electrons_per_atom": 4.5, "centre_eV": -3.57, "lower_mark_eV": -5.8, "upper_mark_eV": -1.7}}, "shares_within_0.3_eV_of_the_valence_band_top_percent": {"V 3d": 79, "S 3p": 14, "Tl 6p": 2, "Tl 6s": 1, "the rest": 5}, "shares_within_0.3_eV_of_the_conduction_band_bottom_percent": {"V 3d": 78, "S 3p": 9, "Tl 6p": 7, "the rest": 6}, "shares_of_the_highest_filled_state_percent": {"V 3d": 73, "S 3p": 17, "Tl 6p": 2, "Tl 6s": 2, "the rest": 6}, "shares_of_the_lowest_empty_state_percent": {"V 3d": 69, "Tl 6p": 14, "S 3p": 10, "Tl 6s": 1, "the rest": 8}}, "ground_state": {"method": "r²SCAN", "program": "our DFT code", "energy_above_hull_meV_per_atom": 31, "magnetic_order": "antiferromagnetic"}, "notes_on_the_results": {"notes": ["Part of Tl 6p lies far down, among the s bands, which pull its lower mark down to −13.7 eV, and can pull its centre too, which comes out at −5.70 eV, so neither is given as a value.", "The remaining notes are on the crystal's structure and ground state.", "In its magnetic order, a distortion strains the crystal by up to 0.2% and shifts atoms by up to 0.02 Å, which is averaged out in the structure that is given.", "Calculated moments can open a gap as narrow as this crystal's in one that is really a metal, as r²SCAN's do in TaSe₂, though a real gap may also be wider."]}, "run_times": {"this_property": ["Our DFT code, r²SCAN single point with density of states (14 atoms, 243 k-points, 1,734-point k-mesh for the density of states, spin-polarised): 2.7 min on 16 vCPUs (Intel Xeon)."]}}